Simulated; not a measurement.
{"formula": "SrRhIrP2", "space_group": "P3_221", "property": "Bader charges", "method": {"name": "r²SCAN, with Bader's analysis of the density", "program": "our DFT code", "known_error": "In our tests on over 100 crystals, our DFT code's and VASP's mean charges of an element differed by 0.01 e in the median, and by about 0.3 e at most, in perchlorates, where our DFT code's match a calculation with all the electrons."}, "notes": ["A Bader charge is not an oxidation state: in a salt it's usually smaller, and in an alloy it also counts how the atoms share the space.", "Our own script averages the atoms' charges, and gives any maximum of the density on a bond between two like atoms of a non-metal or metalloid to those atoms.", "The values leave out spin–orbit coupling."], "caution": "The crystal's structure or ground state is in some doubt; see the notes after the results.", "structure": {"cell": {"a": 6.729, "c": 7.075}, "sites": [["Sr", "3a", 0.4013, 0, "2/3"], ["Rh", "3a", 0.8716, 0, "2/3"], ["Ir", "3b", 0.4855, 0, "1/6"], ["P", "6c", 0.1216, 0.7831, 0.0404]], "relaxed_in": "r²SCAN", "starting_structure": "a calculated one, made by putting other elements into a structure from the Materials Project or the Crystallography Open Database and relaxing it with the learned potential PET-OMat"}, "values": {"mean_charges_e": {"Sr": 1.43, "Rh": -0.26, "Ir": -0.58, "P": -0.29}, "mean_basin_volumes_Å3": {"Sr": 17.6, "Rh": 17.9, "Ir": 22.9, "P": 17.0}}, "ground_state": {"method": "r²SCAN", "program": "our DFT code", "energy_above_hull_meV_per_atom": 0, "magnetic_order": "none"}, "notes_on_the_results": {"notes": ["The remaining notes are on the crystal's structure and ground state.", "In r²SCAN, a gap as narrow as this crystal's is often half the real one, or less."]}, "run_times": {"this_property": ["Our DFT code, r²SCAN single point with Bader charges (15 atoms, 144 k-points): 45 s on 4 vCPUs (AMD EPYC)."]}}